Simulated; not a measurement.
{"formula": "K2Na2NpO4", "space_group": "C2/m", "property": "orbital make-up of the electronic states", "method": {"name": "r²SCAN+U (U = 1 eV on Np), with Löwdin's projections of the states", "program": "dft", "known_error": "We haven't tested it with a U on an f shell, and without a U another choice of orbitals often changes a share by 10 to 60% of itself, and typically moves a centre by 0.1 eV, or by 0.3 for an early metal's d and 0.7 for a metal's p."}, "notes": ["The DFT code projects the states on free atoms' orbitals, made orthogonal by Löwdin's method, and our own script averages over energy, so counts and shares are approximate.", "A shell's centre is the mean energy of the middle 80% of its filled states, over all its element's atoms, and its marks are the means around their 10% and 90% points. Its count includes its share of the bonds, so a formally empty shell has one too.", "What a shell has below the lowest energy that is counted, as in the 2s bands of N, O and F, is left out, so its count can be short.", "Energies are from the valence-band top, and states are counted down to −12 eV, or −17 for K 3p. A shell may have gaps between its marks, so its centre is a mean and needn't be a level. Weight in a distant band can pull a mark far out, and the centre too.", "The U lowers the filled states of the shell that it acts on and raises the empty ones, so these figures depend on its size.", "In reality the 5f states of Np are much changed by spin–orbit coupling and by correlation, which are left out, so their figures are only a rough guide.", "The shares of the highest filled and the lowest empty state are means over any states that are degenerate with them. Those within 0.3 eV can differ, since a flatter band nearby can outweigh that state.", "The d shell of Np is wide enough to take in part of the neighbours' states, so its weight in the filled states can be too high.", "The remaining notes are on the crystal's structure and ground state.", "The ground state's moments on neptunium are the spins alone, without the orbital moments that spin–orbit coupling brings. The real moments on neptunium, and their order, may be quite different, or they may vanish.", "With spin–orbit coupling a gap in r²SCAN+U is usually too narrow, so it needn't be nearer the real one than the gap without.", "r²SCAN+U can choose the wrong magnetic order, or give one to a crystal that really has none."], "caution": "Some of these results are doubtful; see the notes after them.", "structure": {"cell": {"a": 12.568, "b": 3.631, "c": 8.772, "beta": 127.15}, "sites": [["K", "4i", 0.1818, 0, 0.7925], ["Na", "4i", 0.3536, 0, 0.6132], ["Np", "2a", 0, 0, 0], ["O", "4i", 0.1974, 0, 0.2828], ["O", "4i", 0.4375, 0, 0.1]], "relaxed_in": "r²SCAN+U (U = 1 eV on Np)", "starting_structure": "a calculated one from the Alexandria database"}, "values": {"filled_shells": {"K 3p": {"electrons_per_atom": 5.9, "centre_eV": -14.15, "lower_mark_eV": -14.4, "upper_mark_eV": -14.0}, "Np 6d": {"electrons_per_atom": 1.5, "centre_eV": -3.44, "lower_mark_eV": -3.9, "upper_mark_eV": -2.5}, "Np 5f": {"electrons_per_atom": 3.8, "centre_eV": -0.96, "lower_mark_eV": -2.8, "upper_mark_eV": -0.1}, "O 2p": {"electrons_per_atom": 5.0, "centre_eV": -2.69, "lower_mark_eV": -3.7, "upper_mark_eV": -1.9}}, "shares_within_0.3_eV_of_the_valence_band_top_percent": {"Np 5f": 78, "O 2p": 19, "the rest": 2}, "shares_within_0.3_eV_of_the_conduction_band_bottom_percent": {"O 2p": 7, "Np 5f": 4, "Np 6d": 1, "the rest": 89}, "shares_of_the_highest_filled_state_percent": {"Np 5f": 77, "O 2p": 22, "the rest": 1}, "shares_of_the_lowest_empty_state_percent": {"O 2p": 5, "the rest": 95}, "other_spins_edge_below_the_valence_band_top_eV": 1.73, "other_spins_edge_above_the_conduction_band_bottom_eV": 0.03, "top_and_bottom_have_opposite_spins": false}, "ground_state": {"method": "r²SCAN+U", "program": "dft", "energy_above_hull_meV_per_atom": 23, "magnetic_order": "ferromagnetic", "kind_of_order_is_decided_in_this_method": false}, "notes_on_the_results": {"notes": ["The highest energy at which K 3p holds most of the states is −13.92 eV, and the next band begins 9.75 eV above that.", "The rest of the states lies in shells that aren't named, such as most elements' outer s, or in no orbital, as between the atoms. At the conduction-band bottom it is so large that the named shells are a poor description. Most metals' empty p shells aren't projected on, so their neighbours' counts and shares take in part of that weight.", "The remaining notes are on the crystal's structure and ground state.", "The magnetic order is undecided, since the lowest states are too close to rank with confidence.", "The electrons with a U may settle in several states, and this is the lowest that a search found in this cell."]}, "run_times": {"this_property": ["r²SCAN+U single point with density of states (9 atoms, 9×9×9 k-mesh, 17×17×17 k-mesh for the density of states, spin-polarised): 3.8 min on 16 vCPUs (Intel Xeon)."]}}